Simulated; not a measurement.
{"material": "amorphous Sn₅₆In₄₄ oxide", "nominal_atomic_percent": {"In": 15.83, "O": 64.03, "Sn": 20.14}, "how_its_cells_were_made": "The learned potential PET-MAD-S 1.6 cooled 6 melts of about 101 atoms (starting temperature 3400 to 4300 K) at 75 to 280 K/ps, with its pressure corrected to DFT's, to 45% of their starting temperature, and then to 300 K in a few ps. VASP, in r²SCAN+rVV10 without spin, then relaxed each glass's atoms and volume at 0 K. Springs kept the hot anions from pairing. So fast a quench leaves more disorder than a real glass has, and the composition may really crystallise or unmix.", "cell": "Number 5 of 6. One cell's values scatter about the glass's.", "atoms_in_the_cell": {"In": 16, "O": 64, "Sn": 20}, "structure": {"method": "A learned potential's quench, last relaxed in r²SCAN+rVV10 by our DFT code.", "cubic_cell_side_angstrom": 10.867, "positions_angstrom": {"In": [[1.19, 10.31, 6.07], [10.29, 7.56, 10.05], [4.37, 0.37, 7.86], [0.63, 10.48, 9.19], [2.41, 6.25, 0.07], [8.03, 7.95, 1.45], [2.74, 0.0, 0.95], [1.87, 2.84, 5.9], [8.42, 0.48, 1.37], [4.15, 0.98, 3.94], [7.66, 3.69, 10.15], [4.51, 8.82, 9.81], [10.13, 5.01, 1.92], [6.77, 3.31, 2.72], [9.6, 7.17, 6.99], [1.59, 6.55, 4.02]], "O": [[2.15, 8.41, 5.73], [9.96, 7.01, 1.28], [3.73, 5.28, 1.31], [2.27, 0.9, 4.98], [7.56, 5.78, 0.37], [4.61, 3.09, 3.22], [0.33, 2.66, 4.34], [9.79, 0.96, 9.76], [4.83, 0.6, 1.83], [2.42, 1.62, 2.49], [3.76, 8.97, 0.93], [5.53, 1.72, 5.31], [5.0, 2.26, 8.94], [0.06, 0.63, 7.37], [2.75, 1.79, 7.57], [6.05, 3.7, 0.78], [7.67, 0.43, 7.11], [0.64, 5.85, 9.99], [8.31, 8.24, 10.21], [1.7, 7.03, 1.93], [3.67, 6.68, 4.32], [5.99, 7.53, 2.04], [5.99, 5.29, 3.22], [0.5, 9.17, 0.03], [5.88, 9.72, 8.55], [7.29, 1.59, 10.79], [9.0, 8.93, 6.21], [3.57, 2.67, 0.3], [10.47, 10.76, 4.66], [10.8, 5.35, 3.87], [2.39, 9.89, 7.91], [5.87, 5.11, 5.83], [2.72, 7.75, 9.57], [6.97, 9.85, 1.24], [9.4, 3.67, 0.47], [1.49, 10.17, 2.49], [3.52, 4.18, 6.29], [2.46, 4.39, 3.84], [0.12, 3.75, 6.67], [6.17, 7.85, 5.3], [9.24, 6.05, 8.77], [0.1, 8.55, 8.22], [8.72, 2.45, 5.88], [1.05, 3.84, 1.22], [3.99, 7.1, 7.2], [0.75, 6.24, 7.13], [3.37, 4.81, 9.05], [7.41, 10.11, 4.63], [8.76, 5.6, 5.83], [1.57, 1.06, 10.44], [10.32, 1.33, 1.73], [4.94, 10.0, 6.24], [4.12, 0.1, 10.09], [5.4, 6.95, 10.22], [9.41, 9.58, 2.23], [8.29, 7.46, 3.56], [6.44, 4.94, 8.73], [7.62, 1.51, 3.11], [8.47, 4.33, 3.42], [0.13, 8.15, 3.95], [4.24, 9.65, 3.77], [0.95, 3.24, 9.29], [9.06, 3.38, 8.58], [7.37, 7.5, 7.56]], "Sn": [[5.31, 1.6, 0.01], [9.79, 4.0, 4.99], [4.75, 5.22, 7.62], [0.03, 2.36, 0.06], [0.67, 0.98, 3.34], [4.35, 4.74, 4.51], [4.21, 8.31, 5.37], [5.27, 9.4, 2.12], [2.86, 3.53, 2.03], [9.23, 1.55, 7.79], [0.41, 8.57, 1.96], [2.01, 7.76, 7.72], [7.27, 6.73, 9.36], [6.91, 9.3, 6.77], [9.22, 9.16, 4.25], [5.64, 5.79, 1.09], [7.39, 1.15, 5.13], [2.97, 2.85, 9.24], [10.79, 4.73, 8.43], [7.22, 6.21, 4.67]]}}, "density": {"method": "The volume that VASP's r²SCAN+rVV10 gave after the learned potential's quench.", "known_error": "It was 4% from the measured density (root mean square) in 45 oxide glasses and dense films.", "g_per_cm3": 6.77}, "thermal_conductivity": {"method": "Calculated by the harmonic theory of Allen and Feldman, in r²SCAN+rVV10 without spin, by our plane-wave PAW DFT code. That relaxed the cell's atoms again at its volume, to 0.003 eV/Å, and found its force constants by perturbation theory, at 500 eV and Γ. They were interpolated to 4×4×4 wavevectors, with the long-ranged forces of the Born charges. A mode's diffusivity sums its couplings to the others by the heat flux, and we gave that sum's delta function a Gaussian's standard deviation of 1.1 meV, which is four spacings of the lower half of the modes. The modes have Bose–Einstein statistics, and the structure is frozen at every temperature. Anharmonicity, the long free paths of sound waves, any electrons' heat and a film's interfaces are left out.", "known_error": "It usually reads low, and it failed its check on films. For about 55 bulk oxide glasses at room temperature, it gave a median 0.8 of the measured value, and 0.65 to 1.1 for eight in ten. About a quarter of those were measured as diffusivities, which we multiplied by our own heat capacities. For 19 oxide and nitride films the median was 0.8 too, but that range was 0.5 to 1.6, and it predicted the changes between one laboratory's films no better than assuming none. In–Zn and In–Ga–Zn oxides read 0.45 to 0.75, and no oxide of Hf or Zr could be checked. Other temperatures are nearly unchecked, and the cold values can be much lower still, as Si₃N₄'s was at 100 K.", "cautions": ["Some of these results are doubtful; see the notes after them."], "at_300_k_w_per_m_k": 0.807, "along_x_y_and_z_at_300_k_w_per_m_k": [0.817, 0.808, 0.794], "by_temperature_w_per_m_k": {"100 K": 0.434, "150 K": 0.58, "200 K": 0.684, "250 K": 0.756, "300 K": 0.807, "400 K": 0.868, "500 K": 0.902, "600 K": 0.922}, "notes_on_the_results": {"cautions": ["In this cell, some interpolated modes away from Γ are imaginary, and are left out."]}}, "dielectric_response": {"method": "Perturbation theory in r²SCAN+rVV10 by our DFT code, on a shifted 2×2×2 mesh, with the ions' part from the harmonic modes at Γ. One soft mode can dominate that part in a cell.", "known_error": "These weren't themselves checked against measurements. In 356 oxide cells both constants were a median 2% above those of a method in VASP, whose static constant erred by about 25% against measured oxides. That one was 1.6 to 1.8 times too high for five of nine films with much La or Zr, and only 0.4 to 0.6 of the four highest measured constants, those of Nb₂O₅, SrTa₂O₆, LaLuO₃ and a bismuth borate.", "electronic_dielectric_constant": 4.42, "static_dielectric_constant": 17.0, "mean_born_charges_e": {"In": 3.37, "O": -2.11, "Sn": 4.06}}, "notes_on_the_results": {"remarks": ["3 of the 6 melts showed Bragg peaks at first, and ended amorphous only when cooled again, faster."]}, "run_times": ["r²SCAN+rVV10 relaxation, perturbation theory with a field and Allen–Feldman sums in our DFT code (100 atoms): 778 s on 16 vCPUs (Intel Xeon)."]}